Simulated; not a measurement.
{"formula": "LaMnFeC2", "space_group": "I-4m2", "property": "optical response and colour of a metal", "method": {"name": "r²SCAN", "program": "dft", "known_error": "In our tests on 21 metals, its reflectance near 633 nm missed the measured one by 4 percentage points in the median, but by 19 to 28 in copper, TiN and AuAl₂, and in an earlier test by 38 in VN."}, "notes": ["The spectrum is that of independent particles, without local fields or spin–orbit coupling. The free electrons' damping isn't calculated, but taken as 0.1 eV. The transitions between bands are smeared by 0.1 eV, and their lifetimes, which would smooth peaks and dips, are left out.", "A reflectance is a flat surface's at normal incidence, and the colour is that of its mirror reflection in daylight. They and ε are means over polarisations. The film is free-standing and has that mean ε, and the sunlight is AM1.5G. The sphere is far smaller than the wavelength, and a value for a range is a mean over photon energy.", "These are the figures of the magnetic order that is given, and can change much with that order. The plasma energy and colour can be far off if the moments are false. r²SCAN misplaces the f levels of La, so the transitions from or to them are unreliable.", "The lowest plasmon is taken as the first energy at which ε₁ rises through zero with an ε₂ under 2, or under 5 if that zero is sharp. The strongest peak of energy loss can lie far higher. Over 8 eV ε₁ often grazes zero, so the plasmon can be many eV wide, and another zero could have counted. Its energy hasn't been tested against measurement.", "The remaining notes are on the crystal's structure and ground state.", "r²SCAN puts the magnetic metals Cr, Fe and Co too low in energy beside many of their compounds, so one that has been made can seem unstable, most of all where that element is among its competing phases.", "r²SCAN can give a metal moments that are too large, or that the real one lacks, and can choose the wrong order."], "structure": {"cell": {"a": 3.391, "c": 10.97}, "sites": [["La", "2a", 0, 0, 0], ["Mn", "2c", 0, 0.5, 0.25], ["Fe", "2d", 0, 0.5, 0.75], ["C", "4e", 0, 0, 0.344]], "relaxed_in": "r²SCAN", "starting_structure": "a calculated one from the Alexandria database"}, "values": {"unscreened_plasma_energy_of_free_electrons_eV": 3.67, "least_unscreened_plasma_energy_over_polarisations_eV": 2.73, "polarisation_of_plasmon_and_onset": "across c", "lowest_plasmon_eV": 11.82, "interband_onset_eV": null, "reflectance_percent": {"450 nm": 42, "550 nm": 48, "633 nm": 55, "650 nm": 55}, "permittivity_at_633_nm": {"ε1": -1.6, "ε2": 18}, "interband_ε2": {"0.5 eV": 39, "0.75 eV": 35, "1 eV": 29, "1.25 eV": 23, "1.5 eV": 23, "2 eV": 17, "3 eV": 12, "5 eV": 11}, "plasmonic_quality_−ε1/ε2_at_633_nm": 0.09, "colour_CIELAB": {"L*": 75, "a*": 3, "b*": 7, "C*": 8}, "sunlight_absorbed_by_an_opaque_piece_percent": 47, "daylight_through_a_10_nm_film_percent": 30, "width_of_hyperbolic_range_eV": 0.0, "absorption_of_a_small_sphere_in_water_um2_per_um3": {"400 to 700 nm": 18, "700 to 1350 nm": 5.7}, "mean_interband_ε2_from_800_to_2500_nm": 29}, "ground_state": {"method": "r²SCAN", "program": "dft", "energy_above_hull_meV_per_atom": 101, "magnetic_order": "ferromagnetic"}, "notes_on_the_results": {"notes": ["The free electrons' plasma energy is 3.67 eV (4.1 across c and 2.7 along c). The plasmon is given for light polarised across c, where the crystal conducts best. That polarisation's ε₁ first rises through zero at 0.96 eV, but with an ε₂ of 32 that is too damped to count as a plasmon. The lowest zero that is sharp, or has little loss, is the plasmon at 11.82 eV.", "Up to 8 eV, the mean ε₂ of the transitions between bands has a local peak of 11 at 5.0 eV. For light polarised across c, the ε₂ of the transitions between bands is already over 1 at 0.3 eV, the lowest energy that is looked at, so no onset is given. A clear window, in which it stays under 1 just above the plasmon, is looked for only where the plasmon lies under 5 eV.", "At 633 nm, by axis, ε is 1.3 + 19i across c and −7.3 + 16i along c. Depending on the polarisation, it reflects 52% across c and 61% along c, a contrast of 9 points.", "The absorption of a small sphere of it in water has no strong, clear peak between 0.5 and 5 eV, but rises to 39 μm² per μm³ by 5 eV. The sphere's plasmon needs ε₁ near −3.5 and a small ε₂.", "From 4.94 eV to 6.46 eV, ε₁ is negative for one polarisation and positive for another, and that is the widest of several such stretches. But to count as hyperbolic it has to be larger in size than ε₂ in both, and no such range is 0.05 eV wide. Within that stretch it comes nearest at 5.52 eV, where ε is −2.6 + 7.7i across c and 5.9 + 9.3i along c."]}, "run_times": {"this_property": ["r²SCAN single point with independent-particle optics (5 atoms, 1,728 k-points, 43 empty bands, k·p interpolation between the k-points, spin-polarised): 16 min on 4 vCPUs (AMD EPYC)."]}}